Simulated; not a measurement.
{"formula": "LiAg2VO4", "space_group": "I-4", "property": "electric field gradients and quadrupole couplings", "method": {"name": "r²SCAN", "program": "dft", "known_error": "In our tests on 74 crystals, 83 quadrupole couplings of various elements lay typically 10% from the measured ones, and within 25% four times in five, though small ones can be far off."}, "notes": ["The gradients are for atoms at rest. Vzz is the tensor's principal value of largest size. A coupling is the size of eQVzz/h, for the isotope's tabulated quadrupole moment Q (Stone, IAEA, INDC(NDS)-0833, 2021). A site's number counts its element's sites in the structure's order.", "The remaining notes are on the crystal's structure and ground state.", "r²SCAN puts Cu's and Ag's filled d levels too high, so such a compound's gap is typically 0.8 to 1.5 eV too narrow, and can close."], "caution": "Some of these results are doubtful; see the notes after them.", "values": {"sites": {"Li": {"Vzz_1e21_V_per_m2": -0.02, "asymmetry": 0.0, "isotope": "7Li", "quadrupole_coupling_size_MHz": 0.019, "highest_NQR_line_MHz": 0.01}, "Ag1": {"Vzz_1e21_V_per_m2": 3.25, "asymmetry": 0.0}, "Ag2": {"Vzz_1e21_V_per_m2": 8.84, "asymmetry": 0.0}, "V": {"Vzz_1e21_V_per_m2": 0.147, "asymmetry": 0.0, "Vzz_axis": "along c", "isotope": "51V", "quadrupole_coupling_size_MHz": 0.185, "highest_NQR_line_MHz": 0.04}, "O": {"Vzz_1e21_V_per_m2": -2.03, "asymmetry": 0.82, "isotope": "17O", "quadrupole_coupling_size_MHz": 1.26, "highest_NQR_line_MHz": 0.342}}}, "structure": {"cell": {"a": 4.959, "c": 8.542}, "sites": [["Li", "2a", 0, 0, 0], ["Ag", "2b", 0, 0, 0.5], ["Ag", "2c", 0, 0.5, 0.25], ["V", "2d", 0, 0.5, 0.75], ["O", "8g", 0.1636, 0.268, 0.866]], "relaxed_in": "r²SCAN", "starting_structure": "a calculated one from the Alexandria database"}, "ground_state": {"method": "r²SCAN", "program": "dft", "energy_above_hull_meV_per_atom": 10, "magnetic_order": "none"}, "notes_on_the_results": {"notes": ["By Löwdin's projections, V's d orbitals hold 3.31 electrons, and dxy + dx²−y² − (dxz + dyz)/2 − dz² is −0.01, with z along the axis of Vzz. These counts move charge from anions to cations, so they compare only between sites with like neighbours, and to about 0.03 electron. A positive imbalance makes Vzz more positive, but uneven p orbitals, which aren't counted, often outweigh it.", "Where the asymmetry is near 1, Vzz's sign and axis say little."]}, "run_times": {"this_property": ["r²SCAN single point with electric field gradients (8 atoms, 432 k-points): 11 s on 4 vCPUs (AMD EPYC).", "r²SCAN single point (8 atoms, 432 k-points): 10 s on 4 vCPUs (AMD EPYC).", "Together these used 84 vCPU-seconds."]}}